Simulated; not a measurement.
{"formula": "Gd5V2O12", "space_group": "C2", "property": "orbital make-up of the electronic states", "method": {"name": "r²SCAN+U (U = 1 eV on V), with Löwdin's projections of the states", "program": "our DFT code", "known_error": "In our tests on eleven compounds of Cr to Ni, VASP's U, which acts on other orbitals than our DFT code's, gave the d states 1 to 9 points more of the valence edge, in one made the lowest empty state another band's, and moved the d states' centre up by up to 0.4 eV and the anion's p down by up to 0.6 in the five where those were compared, while another choice of orbitals often changes a share by 10 to 60% of itself."}, "notes": ["Our DFT code projects the states on free atoms' orbitals, made orthogonal by Löwdin's method, and our own script averages over energy, so counts and shares are approximate.", "A shell's centre is the mean energy of the middle 80% of its filled states, over all its element's atoms, and its marks are the means around their 10% and 90% points. Its count includes its share of the bonds, so a formally empty shell has one too.", "What a shell has below the lowest energy that is counted, as in the 2s bands of N, O and F, is left out, so its count can be short.", "r²SCAN puts Gd's filled 4f states about 3 eV too high, and its empty ones too low.", "Energies are from the valence-band top, and states are counted down to −12 eV. A shell may have gaps between its marks, so its centre is a mean and needn't be a level. Weight in a distant band can pull a mark far out, and the centre too.", "The U lowers the filled states of the shell that it acts on and raises the empty ones, so these figures depend on its size.", "The shares of the highest filled and the lowest empty state are means over any states that are degenerate with them. Those within 0.3 eV can differ, since a flatter band nearby can outweigh that state.", "The rest of the states lies in shells that aren't named, such as most elements' outer s, or in no orbital, as between the atoms. Most metals' empty p shells aren't projected on, so their neighbours' counts and shares take in part of that weight.", "The d shell of Gd is wide enough to take in part of the neighbours' states, so its weight in the filled states can be too high.", "These states are calculated without spin–orbit coupling, which would split Gd 4f.", "The remaining notes are on the crystal's structure and ground state.", "In our tests on oxides, the gap in r²SCAN with a U missed measured ones by 0.5 eV on average, and was about as often too wide as too narrow.", "r²SCAN+U can choose the wrong magnetic order, or give one to a crystal that really has none."], "caution": "The crystal's structure or ground state is in some doubt; see the notes after the results.", "structure": {"cell": {"a": 12.258, "b": 5.861, "c": 7.372, "beta": 107.47}, "sites": [["Gd", "2a", 0, 0, 0], ["Gd", "4c", 0.1906, 0.5015, 0.3321], ["Gd", "4c", 0.1925, 0.5028, 0.8575], ["V", "2b", 0, 0.2663, 0.5], ["V", "2b", 0, 0.7929, 0.5], ["O", "4c", 0.0003, 0.5059, 0.3245], ["O", "4c", 0.0011, 0.9883, 0.6804], ["O", "4c", 0.1534, 0.2511, 0.0772], ["O", "4c", 0.1543, 0.751, 0.078], ["O", "4c", 0.1563, 0.7408, 0.5771], ["O", "4c", 0.1563, 0.2549, 0.5767]], "relaxed_in": "r²SCAN+U (U = 1 eV on V)", "starting_structure": "a guess, made by putting other elements into another crystal's structure, and relaxing or resizing it with learned potentials"}, "values": {"filled_shells": {"Gd 5d": {"electrons_per_atom": 1.2, "centre_eV": -3.33, "lower_mark_eV": -5.1, "upper_mark_eV": -1.8}, "Gd 4f": {"electrons_per_atom": 7.1, "centre_eV": -3.02, "lower_mark_eV": -3.4, "upper_mark_eV": -2.2}, "V 3d": {"electrons_per_atom": 2.9, "centre_eV": -4.26, "lower_mark_eV": -5.6, "upper_mark_eV": -0.8}, "O 2p": {"electrons_per_atom": 4.9, "centre_eV": -3.07, "lower_mark_eV": -5.1, "upper_mark_eV": -1.5}}, "shares_within_0.3_eV_of_the_valence_band_top_percent": {"V 3d": 69, "O 2p": 26, "Gd 5d": 1, "Gd 4f": 1, "the rest": 2}, "shares_within_0.3_eV_of_the_conduction_band_bottom_percent": {"V 3d": 73, "O 2p": 21, "Gd 5d": 3, "Gd 4f": 1, "the rest": 2}, "shares_of_the_highest_filled_state_percent": {"V 3d": 66, "O 2p": 31, "Gd 5d": 1, "Gd 4f": 1, "the rest": 2}, "shares_of_the_lowest_empty_state_percent": {"V 3d": 79, "O 2p": 17, "Gd 5d": 1, "the rest": 3}, "other_spins_edge_below_the_valence_band_top_eV": 1.02, "other_spins_edge_above_the_conduction_band_bottom_eV": 0.1, "top_and_bottom_have_opposite_spins": false}, "ground_state": {"method": "r²SCAN+U", "program": "our DFT code", "energy_above_hull_meV_per_atom": 8, "magnetic_order": "ferrimagnetic", "kind_of_order_is_decided_in_this_method": false}, "notes_on_the_results": {"notes": ["The remaining notes are on the crystal's structure and ground state.", "The magnetic order is undecided, since the lowest states are too close to rank with confidence.", "The electrons with a U may settle in several states, and this is the lowest that a search found in this cell."]}, "run_times": {"this_property": ["Our DFT code, r²SCAN+U single point with density of states (19 atoms, 100 k-points, 968-point k-mesh for the density of states, spin-polarised): 4.7 min on 16 vCPUs (Intel Xeon)."]}}